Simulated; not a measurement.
{"formula": "ZrSn2Cl8", "space_group": "C2/m", "property": "Mössbauer parameters", "of": {"nucleus": "119Sn"}, "method": {"name": "r²SCAN+rVV10", "program": "dft", "known_error": "In our tests its isomer shifts missed 27 measured ones by 0.12 mm/s on average, and its splittings were typically a quarter off, and too large for tin(II)."}, "notes": ["The parameters are for atoms at rest. Velocities are for the γ ray of 23.87 keV. The splitting has the sign of eQVzz, for the excited level's tabulated quadrupole moment Q of −132 mb (Stone, IAEA, INDC(NDS)-0833, 2021).", "The isomer shift is against CaSnO₃ or SnO₂, from the density at the nucleus by a straight line that is fitted to the measured shifts of 27 sites. How well it ranks similar crystals hasn't been tested.", "Spin–orbit coupling is left out, which can move the gradients at and beside Sn. In our tests it moved some heavy elements' by next to nothing, and Bi's in Bi₂Se₃ by over half.", "Where the asymmetry is near 1, the signs and Vzz's axis say little.", "The remaining notes are on the crystal's structure and ground state.", "The gap of a halide in r²SCAN+rVV10 is typically 25 to 35% too narrow, by our tests."], "values": {"sites": {"Sn": {"isomer_shift_mm_per_s": 4.22, "quadrupole_splitting_mm_per_s": 0.91, "Vzz_1e21_V_per_m2": -9.6, "asymmetry": 0.96, "Vzz_axis": "at 40° to its shortest bond (to Cl)"}}}, "structure": {"cell": {"a": 11.725, "b": 8.885, "c": 6.185, "beta": 109.41}, "sites": [["Zr", "2a", 0, 0, 0], ["Sn", "4i", 0.3441, 0, 0.5725], ["Cl", "4i", 0.1208, 0, 0.7522], ["Cl", "4i", 0.4166, 0, 0.211], ["Cl", "8j", 0.1403, 0.1937, 0.243]], "relaxed_in": "r²SCAN+rVV10", "starting_structure": "a calculated one from the Alexandria database"}, "ground_state": {"method": "r²SCAN+rVV10", "program": "dft", "energy_above_hull_meV_per_atom": 34, "magnetic_order": "none"}, "notes_on_the_results": {"notes": ["By Löwdin's projections, Sn's valence shell holds 1.94 s and 1.27 p electrons, of which the p orbital along the axis of Vzz holds 0.47 electrons, and the two across it 0.40 each on average. These counts move charge from anions to cations, so they compare only between sites with like neighbours, and to about 0.03 electron. In our tests an imbalance of under 0.2 electron followed the gradient poorly. In a few test crystals an s electron was worth about +3.6 mm/s of shift, and a p electron −0.4."]}, "run_times": {"this_property": ["r²SCAN+rVV10 single point with electric field gradients (11 atoms, 147 k-points): 10 s on 16 vCPUs (Intel Xeon).", "r²SCAN+rVV10 single point (11 atoms, 147 k-points): 14 s on 16 vCPUs (Intel Xeon).", "Together these used 6.4 vCPU-minutes."]}}